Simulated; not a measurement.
{"formula": "Al2Te5", "space_group": "C2/m", "property": "point defect", "of": {"defect": "Sb on Te's site", "site": ["Te", "2a", 0, 0, 0]}, "method": {"name": "HSE06 supercell at one k-point, with the atoms held where r²SCAN+rVV10 left them after a search in PBEsol, and corrected for its size", "program": "VASP 6.6.1, with our DFT code for the band gap and the permittivities, and pydefect 0.10.1 for the correction", "known_error": "Only two deep acceptors' levels were checked, which were 0.06 and 0.13 eV deeper than measured."}, "notes": ["Charges from +1 to −1 were calculated, in a supercell of 49 atoms whose images lie 9.9 Å apart. There, at one mean-value k-point, away from Γ, VASP relaxed nine defect structures with PBEsol, and then, with r²SCAN+rVV10, the best at each charge that the defect held. A relaxation stops, often at its first step in the second functional, once it is predicted to gain under 4 meV more in the first or 8 meV in the second, and that gain is counted. One that runs out of steps may have up to 50 meV left. The size correction (after Kumagai and Oba) uses a static permittivity of 8 to 55 by axis. Of three sites it is on the one that is lowest at a charge of −1, by 0.04 and 0.38 eV in PBEsol. Its other charges were started only there, and on another site its levels may differ.", "Only the nearest neighbours are listed, so longer bonds may be left out.", "The remaining notes are on the crystal's structure and ground state.", "Without spin–orbit coupling, a narrow gap in r²SCAN+rVV10 of a compound of Sb, Te, Hg or Tl can be too wide as well as too narrow."], "caution": "Some of these results are doubtful; see the notes after them.", "values": {"host_band_gap_eV": 1.43, "stable_charges": [1, 0, -1], "transition_levels": [{"charges": "+1/0", "above_valence_band_eV": 0.56, "below_conduction_band_eV": 0.87}, {"charges": "0/-1", "above_valence_band_eV": 0.78, "below_conduction_band_eV": 0.65}]}, "structure": {"cell": {"a": 13.705, "b": 4.168, "c": 9.945, "beta": 126.79}, "sites": [["Al", "4i", 0.3726, 0, 0.5972], ["Te", "2a", 0, 0, 0], ["Te", "4i", 0.182, 0, 0.607], ["Te", "4i", 0.4116, 0, 0.1242]], "relaxed_in": "r²SCAN+rVV10", "starting_structure": "a calculated one from the Materials Project"}, "ground_state": {"method": "r²SCAN+rVV10", "program": "our DFT code", "energy_above_hull_meV_per_atom": 0, "magnetic_order": "none"}, "notes_on_the_results": {"notes": ["VASP then ran HSE06 on three of the defect's structures and on the perfect cell, with the atoms held. Those are the states that were stable in r²SCAN or might become so, and the hybrid hasn't tested any other charge. The valence-band top is the perfect cell's highest level, moved by r²SCAN's step from its k-point to the true top, and the gap of 1.4 eV is HSE06's by our DFT code. These values leave out spin–orbit coupling, which narrows the ground state's gap by 0.03 eV.", "As the Fermi level rises through the gap, the defect's charge goes from +1 to 0, then −1. (+1/0) lies 0.56 eV above the valence-band top and 0.87 eV below the conduction-band bottom. (0/−1) lies 0.78 eV above the valence-band top and 0.65 eV below the conduction-band bottom.", "Counting from the valence-band top, the study from r²SCAN+rVV10's energies, in the same gap, has (+1/0) at 0.52 eV; (0/−1) at 0.83 eV.", "At a charge of −1, it has 4 Te at 3.06 Å, where Te had 4 Te at 3.02 Å. At a charge of 0, with one unpaired electron and 58% of the atoms' spin on one Sb, it has 4 Te at 3.03 Å, where Te had 4 Te at 3.02 Å, and lies 0.4 Å off the site. At a charge of +1, it has 4 Te at 2.97 to 3.00 Å and 2 Al at 3.59 Å, where Te had 4 Te at 3.02 Å, and lies 0.8 Å off the site.", "The charge 0 is stable by only 0.11 eV, which is within this method's error, so it may not be stable at all."]}, "run_times": {"this_property": ["Our DFT code, r²SCAN single point, 2 runs (7 atoms): 9 s (48 k-points) and 14 s (180 k-points) on 4 vCPUs (AMD EPYC).", "Our DFT code, r²SCAN single point with band energies, 4 runs (7 atoms): from 9 s (48 k-points, bands at 10 k-points) to 16 s (48 k-points, bands at 61 k-points) on 4 vCPUs (AMD EPYC), summing to 54 s.", "Our DFT code, HSE06 single point with band energies (7 atoms, 81 k-points, bands at 8 k-points): 2.5 min on 16 vCPUs (AMD EPYC).", "Our DFT code, r²SCAN DFPT Γ-point phonons, permittivity and Born charges with their ground state (7 atoms, 81 k-points, 192-point k-mesh for the density and further k-points of its own for the field's response): 77 s on 16 vCPUs (AMD EPYC).", "pydefect, finite-size charge corrections, 10 runs: 2 to 4 s each on 4 vCPUs, summing to 26 s.", "Its runs, timed or not, include those on the perfect crystal, and the semilocal search for the defect's structures."]}}